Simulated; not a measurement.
{"formula": "ScCu", "space_group": "Pm-3m", "property": "relaxed structure and ground state", "method": {"name": "optB86b-vdW", "program": "VASP 6.6.1", "in_general": "The crystal is relaxed with density functional theory in VASP, a plane-wave PAW code, using optB86b-vdW, a nonlocal van der Waals functional, with spin. DFT starts from a learned potential's guess (PET-MAD or PET-OMat) where that lies near the starting structure, and from the starting structure too where the guess goes far. A few collinear magnetic orders are tried wherever a moment survives, and the relaxation keeps the starting symmetry unless such an order lowers it. All this is at 0 K, for perfectly ordered crystals, without zero-point energy, spin–orbit coupling or a Hubbard U. VASP gives the energies, forces and stresses, and our own optimiser moves the atoms and the cell, with the stress corrected for the finite cutoff."}, "structure": {"cell": {"a": 3.228}, "sites": [["Sc", "1a", 0, 0, 0], ["Cu", "1b", 0.5, 0.5, 0.5]], "relaxed_in": "optB86b-vdW", "starting_structure": "a measured one from the Crystallography Open Database", "before_relaxation": {"space_group": "Pm-3m", "cell": {"a": 3.256}, "sites": [["Sc", "1a", 0, 0, 0], ["Cu", "1b", 0.5, 0.5, 0.5]]}}, "values": {"volume_Å3_per_atom": 16.82, "density_g_per_cm3": 5.35, "formation_energy_eV_per_atom": -0.304, "band_gap_eV": 0.0, "magnetic_order": "none"}, "measured": ["Measured at an unlisted temperature: a = 3.256 Å (Transactions of the Metallurgical Society of AIME 224, 1082, 1962; COD 1523972). The relaxed volume is 2.6% smaller."], "notes_on_the_results": {"notes": ["Relaxed ScCu: space group Pm-3m, 2 atoms in the primitive cell, 16.82 Å³ per atom, 5.35 g/cm³", "Neighbours: Sc has 8 Cu at 2.80 Å and 6 Sc at 3.23 Å. Cu has 8 Sc at 2.80 Å and 6 Cu at 3.23 Å.", "Formation energy: −0.304 eV per atom, from hcp Sc (space group P6_3/mmc) and fcc Cu (space group Fm-3m).", "Magnetism: no moments. No lower state came from starting with parallel spins.", "Band gap (optB86b-vdW): none, so it is a metal. The density of states at the Fermi level, averaged over about 0.1 eV, is 0.64 per eV per atom."]}, "run_times": {"this_calculation": ["VASP, optB86b-vdW single point, 3 runs (2 atoms, light settings): from 9 s (1,372 k-points) to 18 s (1,372 k-points, spin-polarised) on 16 vCPUs, summing to 44 s.", "The learned potential PET-OMat, finite-difference Hessian to precondition DFT's relaxation, 2 runs (2 atoms): 7 to 8 s each on 4 vCPUs (Intel Xeon).", "VASP, optB86b-vdW relaxation, 2 runs (2 atoms, 3 steps): 33 s (1,372 k-points) and 47 s (3,456 k-points) on 16 vCPUs (Intel Xeon).", "VASP, optB86b-vdW single point with band energies (2 atoms, 1,372 k-points, bands at 140 k-points): 24 s on 16 vCPUs (AMD EPYC).", "Together these used 40 vCPU-minutes."]}}